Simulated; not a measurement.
{"formula": "C24H18Cu2I2N4O3", "space_group": "C2", "property": "point defect", "of": {"defect": "Cu vacancy"}, "method": {"name": "HSE06 supercell at one k-point, with the atoms held where r²SCAN+rVV10 left them after a search in PBEsol, and corrected for its size", "program": "VASP 6.6.1, with our DFT code for the band gap and the permittivities, and pydefect 0.10.1 for the correction"}, "notes": ["Charges from +3 to −1 were calculated, in a supercell of 159 atoms whose images lie 8.8 Å apart. There, at one mean-value k-point, away from Γ, VASP relaxed five defect structures with PBEsol, and then, with r²SCAN+rVV10, the best at each charge that the defect held. A relaxation stops, often at its first step in the second functional, once it is predicted to gain under 4 meV more in the first or 8 meV in the second, and that gain is counted. One that runs out of steps may have up to 50 meV left. The size correction (after Kumagai and Oba) uses a static permittivity of 3.8 to 5.5 by axis.", "The remaining notes are on the crystal's structure and ground state.", "r²SCAN binds monovalent Cu in halides too weakly against divalent Cu and the metal, by 0.3 to 0.5 eV for each Cu atom in our tests against measurement. So it makes the real CuCl, CuBr and CuI unstable, and halides with less Cu too stable.", "r²SCAN+rVV10 puts Cu's and Ag's filled d levels too high, so such a compound's gap is typically 0.6 to 1.1 eV too narrow, and can close."], "caution": "Some of these results are doubtful; see the notes after them.", "structure": {"cell": {"a": 31.136, "b": 4.059, "c": 8.848, "beta": 98.56}, "sites": [["N", "4c", 0.1059, 0, 0.6187], ["N", "4c", 0.1987, 0.5631, 0.237], ["H", "4c", 0.0077, 0.6583, 0.2894], ["H", "4c", 0.0391, 0.4168, 0.5349], ["H", "4c", 0.0604, 0.1053, 0.0832], ["H", "4c", 0.0897, 0.5744, 0.2151], ["H", "4c", 0.1089, 0.8744, 0.9093], ["H", "4c", 0.1327, 0.8896, 0.6755], ["H", "4c", 0.1492, 0.3613, 0.0828], ["H", "4c", 0.1878, 1.0008, 0.5515], ["H", "4c", 0.2428, 0.7831, 0.4039], ["Cu", "4c", 0.2442, 0.4677, 0.1034], ["C", "4c", 0.0174, 0.4808, 0.7519], ["C", "4c", 0.0237, 0.394, 0.9051], ["C", "4c", 0.044, 0.3507, 0.6544], ["C", "4c", 0.0565, 0.176, 0.9636], ["C", "4c", 0.0774, 0.1353, 0.7117], ["C", "4c", 0.0835, 0.0491, 0.8665], ["C", "4c", 0.0976, 0.9514, 0.465], ["C", "4c", 0.1234, 0.621, 0.2609], ["C", "4c", 0.1338, 0.8024, 0.3951], ["C", "4c", 0.1564, 0.5032, 0.1873], ["C", "4c", 0.1776, 0.8554, 0.4497], ["C", "4c", 0.2086, 0.7339, 0.3674], ["O", "2a", 0, 0.5618, 0], ["O", "4c", 0.0636, 0.0256, 0.3835], ["I", "4c", 0.2013, 0.484, 0.8271]], "relaxed_in": "r²SCAN+rVV10", "starting_structure": "a measured one from the Crystallography Open Database"}, "values": {"host_band_gap_eV": 2.38, "stable_charges": [0, -1], "further_charges_may_be_stable": true, "transition_levels": [{"charges": "0/-1", "above_valence_band_eV": null, "below_conduction_band_eV": null}]}, "ground_state": {"method": "r²SCAN+rVV10", "program": "our DFT code", "energy_above_hull_meV_per_atom": 227, "magnetic_order": "none"}, "notes_on_the_results": {"notes": ["VASP then ran HSE06 on two of the defect's structures and on the perfect cell, with the atoms held. Those are the states that were stable in r²SCAN or might become so, and the hybrid hasn't tested any other charge. The valence-band top is the perfect cell's highest level, moved by r²SCAN's step from its k-point to the true top, and the gap of 2.4 eV is HSE06's by our DFT code. These values leave out spin–orbit coupling, which narrows the ground state's gap by 0.04 eV.", "As the Fermi level rises through the gap, the defect's charge goes from 0 to −1. (0/−1) isn't settled: at a charge of 0, no state was found that holds its hole, but with a calculated band mass of 1.4 free-electron masses that would be bound too tightly for a hydrogen-like model. It isn't known whether the defect can turn positive.", "Counting from the valence-band top, the study from r²SCAN+rVV10's energies, in the same gap, has (0/−1) not settled.", "At a charge of −1, its nearest N (at first 2.01 Å away) moves about 0.1 Å outwards.", "In HSE06 some of the charge is in a band at a charge of 0, so that state is left out.", "These further numbers aren't settled. A state at a charge of 0 isn't counted, since some of the charge is in a band. If it is counted, then by HSE06's own states, at 0 and −1, (0/−1) lies 0.52 eV above the valence-band top. The energy of so spread a hole depends on the cell. At its one k-point, the perfect crystal's highest filled level lies 0.12 eV below the valence-band top, and the hole gains up to 0.08 eV by exchange with itself.", "The remaining notes are on the crystal's structure and ground state.", "Its volume ends 5% smaller than in the measured structure from which it began. The calculation leaves out thermal and zero-point expansion."], "on_the_method": {"known_error": "This sort of defect wasn't checked systematically, but donors' levels deeper than 0.1 eV were 0.3 eV from measured ones on average, and anion vacancies' 0.5 eV."}}, "run_times": {"this_property": ["Our DFT code, r²SCAN single point, 2 runs (53 atoms): 20 s (36 k-points) and 31 s (80 k-points) on 16 vCPUs (AMD EPYC).", "Our DFT code, r²SCAN single point with band energies, 2 runs (53 atoms, 36 k-points): 21 s (bands at 10 k-points) and 31 s (bands at 50 k-points) on 16 vCPUs (AMD EPYC).", "Our DFT code, HSE06 single point with band energies (53 atoms, 49 k-points, bands at 1 k-point): 9.3 min on 32 vCPUs (Intel Xeon).", "Our DFT code, r²SCAN single point with band energies (53 atoms, 49 k-points, bands at 4 k-points): 17 s on 16 vCPUs (AMD EPYC).", "Our DFT code, r²SCAN DFPT Γ-point phonons, permittivity and Born charges with their ground state (53 atoms, 48 k-points, further k-points of its own for the field's response): 9.4 min on 16 vCPUs (AMD EPYC).", "pydefect, finite-size charge corrections, 5 runs: 3 to 4 s each on 4 vCPUs, summing to 16 s.", "Its runs, timed or not, include those on the perfect crystal, and the semilocal search for the defect's structures."]}}